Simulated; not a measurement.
{"formula": "Ge4Se3S", "space_group": "P-1", "property": "vacancy", "of": {"defect": "S vacancy", "charge": 0}, "method": {"name": "r²SCAN+rVV10 supercell, relaxed in a fixed cell", "program": "dft", "known_error": "In 25 pure metals the vacancy's energy was 0.3 eV from the measured one on average and up to 1.1 eV off, and five vacancies other than O's in compounds with a gap were 0.2 to 1.1 eV too low; no alloy or metallic compound was checked, and of magnetic compounds only two oxides, whose O vacancies were 0.3 and 0.9 eV too high."}, "notes": ["It is in a supercell of 64 atoms that repeats every 11.8 Å.", "In the compound the chemical potential of S is at most its element's, and wherever it is lower, the vacancy costs less by as much.", "Only the neutral defect was calculated, though in a crystal with a gap a charged one may cost less.", "The remaining notes are on the crystal's structure and ground state.", "The gap in r²SCAN+rVV10 is typically 20 to 30% too narrow, by our tests."], "values": {"formation_energy_with_its_atom_put_in_its_element_eV": 2.55, "the_same_with_no_atom_moved_eV": 2.89, "element_as": "orthorhombic S₈ (space group Fddd)", "change_of_net_moment_muB": 0.0}, "structure": {"cell": {"a": 5.877, "b": 5.877, "c": 11.481, "alpha": 101.78, "beta": 102.24, "gamma": 100.62}, "sites": [["Ge", "2i", 0.1279, 0.2457, 0.1247], ["Ge", "2i", 0.2415, 0.6162, 0.6207], ["Ge", "2i", 0.244, 0.8698, 0.3799], ["Ge", "2i", 0.3624, 0.255, 0.8678], ["Se", "2i", 0.2074, 0.6968, 0.1511], ["Se", "2i", 0.2975, 0.8065, 0.8499], ["Se", "2i", 0.3034, 0.2988, 0.3547], ["S", "2i", 0.1889, 0.2113, 0.6501]], "relaxed_in": "r²SCAN+rVV10", "starting_structure": "an ordered model of a disordered alloy, made by putting other elements into a structure from the Materials Project or the Crystallography Open Database and relaxing it with the learned potential PET-OMat"}, "ground_state": {"method": "r²SCAN+rVV10", "program": "dft", "energy_above_hull_meV_per_atom": 31, "magnetic_order": "none"}, "notes_on_the_results": {"notes": ["Relaxing moves the nearest atoms: 3 Ge by 0.25 to 0.42 Å inwards. The distances that shorten by 0.4 Å or more, to under 3.6 Å, are 1 Ge–Ge from 3.64 to 3.08 Å and 2 Ge–Ge from 3.90 to 3.26 Å.", "The crystal's gap in r²SCAN+rVV10 is 1.11 eV, and the vacancy leaves no level deep in it, and no free electrons or holes. Its filled levels lie in the valence band or near it, so any electrons that it frees lie that low, which doesn't rule out a deep donor.", "A learned potential (PET-OMat) gave DFT its first guess, and found no other low minimum by pushing the atoms around this vacancy. From the undistorted crystal, DFT reached the same energy."]}, "run_times": {"this_property": ["The learned potential PET-OMat, relaxations of a supercell with a vacancy (63 atoms, 1 defect position): 31 s on 16 vCPUs (Intel Xeon).", "r²SCAN+rVV10 relaxation in a fixed cell, 3 runs (4 k-points): from 41 s (64 atoms, 5 steps) to 55 s (63 atoms, 9 steps) on 16 vCPUs (AMD EPYC), summing to 2.4 min.", "r²SCAN+rVV10 single point, 7 runs: from 8 s (16 atoms, 48 k-points) to 58 s (63 atoms, 4 k-points, spin-polarised) on 16 vCPUs, summing to 4.3 min.", "r²SCAN+rVV10 single point (16 atoms, 16 k-points): 11 s on 4 vCPUs (Intel Xeon 6975P-C).", "Together these used 1.9 vCPU-hours.", "Its runs, timed or not, include those on the perfect crystal, but not any shared ones behind its element's energy."]}}